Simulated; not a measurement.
{"formula": "BiVO2(SeO3)2", "space_group": "P2_1/c", "property": "the band gap as a Kohn–Sham gap plus an explicit derivative discontinuity", "method": {"name": "the GLLB-SC potential, starting from the crystal as relaxed in r²SCAN", "program": "GPAW 26.7.0", "run_in": "GLLB-SC", "in_general": "Kuisma and colleagues' potential (2010) models exact exchange, and jumps when an electron is added. It runs self-consistently on the ground state's structure, in any antiferromagnetic order, without spin–orbit coupling. Against measured gaps (Tran and Blaha's list, 2017), at measured cells, ours err by 0.35 eV without bias for 29 common s–p semiconductors. They average 0.8 eV too high for 19 wide-gap insulators, and 0.9 too low for four copper(I) compounds. GPAW gives the levels and the discontinuity, and our own scripts find the band edges. Any check in JDFTx uses pseudopotentials from an atomic solver of our own, since it can't read GPAW's files."}, "values": {"band_gap_in_GLLB-SC_in_eV": 3.05, "excess_of_the_least_direct_gap_over_the_band_gap_in_GLLB-SC_in_eV": 0.22}, "structure": {"cell": {"a": 6.836, "b": 7.13, "c": 27.323, "beta": 90.32}, "sites": [["Bi", "4e", 0.0726, 0.234, 0.2876], ["Bi", "4e", 0.3831, 0.7288, 0.3197], ["V", "4e", 0.3692, 0.0387, 0.5565], ["V", "4e", 0.394, 0.5216, 0.5583], ["Se", "4e", 0.0193, 0.2497, 0.4244], ["Se", "4e", 0.111, 0.2336, 0.1686], ["Se", "4e", 0.2096, 0.7488, 0.9565], ["Se", "4e", 0.4577, 0.7343, 0.1824], ["O", "4e", 0.0111, 0.5911, 0.8015], ["O", "4e", 0.0269, 0.564, 0.3033], ["O", "4e", 0.0424, 0.7373, 0.1352], ["O", "4e", 0.1065, 0.5617, 0.0522], ["O", "4e", 0.1122, 0.5586, 0.5561], ["O", "4e", 0.2006, 0.7443, 0.396], ["O", "4e", 0.3062, 0.2471, 0.0375], ["O", "4e", 0.3081, 0.2213, 0.2077], ["O", "4e", 0.3076, 0.7314, 0.2319], ["O", "4e", 0.3617, 0.5606, 0.4712], ["O", "4e", 0.3642, 0.558, 0.968], ["O", "4e", 0.3721, 0.0622, 0.3055], ["O", "4e", 0.373, 0.0947, 0.803], ["O", "4e", 0.4075, 0.0698, 0.6145], ["O", "4e", 0.4318, 0.0432, 0.1148], ["O", "4e", 0.4374, 0.7515, 0.5585]], "relaxed_in": "r²SCAN", "starting_structure": "a measured one from the Crystallography Open Database"}, "notes_on_the_results": {"notes": ["Band gap in GLLB-SC, by GPAW, on the structure that r²SCAN gave: 3.05 eV, indirect, from the zone-boundary point k = (0.5, 0.5, 0) to Γ. The least direct gap is 3.27 eV, at the zone-boundary point k = (0.5, 0, 0). Here k is in the reciprocal axes of the conventional cell.", "The Kohn–Sham levels lie 2.40 eV apart, and the derivative discontinuity raises the empty ones by 0.65 eV.", "Band gap in r²SCAN itself, by our DFT code in the ground state: 2.53 eV, indirect, from a point near k = (0.5, 0.46, −0.1) to Γ."]}, "run_times": {"this_calculation": ["GPAW, GLLB-SC ground state and band-edge search (96 atoms, 12 k-points): 11 h on 32 vCPUs (Intel Xeon)."]}}